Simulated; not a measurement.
{"formula": "K3NaMg2F9", "space_group": "P-3m1", "property": "orbital make-up of the electronic states", "method": {"name": "r²SCAN, with Löwdin's projections of the states", "program": "our DFT code", "known_error": "In our tests on 61 crystals, our DFT code and VASP agreed within 0.05 eV on a centre and 1 point on a share nine times in ten, but another choice of orbitals often changes a share by 10 to 60% of itself, and typically moves a centre by 0.1 eV, or by 0.3 for an early metal's d and 0.7 for a metal's p."}, "notes": ["Our DFT code projects the states on free atoms' orbitals, made orthogonal by Löwdin's method, and our own script averages over energy, so counts and shares are approximate.", "A shell's centre is the mean energy of the middle 80% of its filled states, over all its element's atoms, and its marks are the means around their 10% and 90% points. Its count includes its share of the bonds, so a formally empty shell has one too.", "What a shell has below the lowest energy that is counted, as in the 2s bands of N, O and F, is left out, so its count can be short.", "Energies are from the Fermi level, and states are counted down to −12 eV, or −17 for K 3p. A shell may have gaps between its marks, so its centre is a mean and needn't be a level. Weight in a distant band can pull a mark far out, and the centre too.", "Densities of states are of both spins, and are converged to about 5%, except beside narrow peaks and in dips. Those at the Fermi level are averaged over about 0.1 eV, so beside a steep edge they take in its tail.", "The empty d shell of K isn't projected on, though those of Ca, Sr and Ba are. So the other atoms' figures take in part of that weight, and can read up to about a fifth higher than they would beside one of those three.", "The rest of the states lies in shells that aren't named, such as most elements' outer s, or in no orbital, as between the atoms. Most metals' empty p shells aren't projected on, so their neighbours' counts and shares take in part of that weight.", "The remaining notes are on the crystal's structure and ground state.", "r²SCAN can give a metal moments that are too large, or that the real one lacks, and can choose the wrong order."], "caution": "The crystal's structure or ground state is in some doubt; see the notes after the results.", "values": {"filled_shells": {"K 3p": {"electrons_per_atom": 6.0, "centre_eV": -9.47, "lower_mark_eV": -9.6, "upper_mark_eV": -9.4}, "F 2p": {"electrons_per_atom": 5.8, "centre_eV": -1.14, "lower_mark_eV": -2.3, "upper_mark_eV": -0.3}}, "states_at_the_fermi_level_per_eV_per_atom": 0.69, "mean_states_per_eV_per_atom_in_ranges_from_the_fermi_level": {"−1.5 to 0 eV": 1.58, "−0.3 to 0 eV": 0.91, "0 to 0.3 eV": 0.23, "0 to 1.5 eV": 0.046}, "shares_at_the_fermi_level_percent": {"F 2p": 99, "the rest": 1}, "states_at_the_fermi_level_per_eV_per_atom_of_its_element": {"F 2p": 1.14}}, "structure": {"cell": {"a": 5.735, "c": 7.192}, "sites": [["K", "1a", 0, 0, 0], ["K", "2d", "1/3", "2/3", 0.344], ["Na", "1b", 0, 0, 0.5], ["Mg", "2d", "1/3", "2/3", 0.8479], ["F", "3e", 0.5, 0, 0], ["F", "6i", 0.176, 0.824, 0.6838]], "relaxed_in": "r²SCAN", "starting_structure": "a calculated one from the Alexandria database"}, "ground_state": {"method": "r²SCAN", "program": "our DFT code", "energy_above_hull_meV_per_atom": 43, "magnetic_order": "ferromagnetic", "kind_of_order_is_decided_in_this_method": false}, "notes_on_the_results": {"notes": ["Within 1.5 eV of the Fermi level the density of states, per eV and atom and averaged over about 0.1 eV, is highest (2.33) at −0.55 eV. It stays above half of that from −1.73 to −0.28 eV, which reaches beyond those 1.5 eV. Within 1.5 eV of the Fermi level it is lowest (0.000) at the upper end of that range.", "The remaining notes are on the crystal's structure and ground state.", "The magnetic order is undecided, since a rougher run with opposed spins, which are slight within the atomic spheres, ended near or below parallel spins and wasn't followed up.", "The ground state's Fermi level lies about 0.1 eV below a gap of about 8.0 eV, with 1 hole between them for every 15 atoms. The crystal's carriers and moments are those of holes in its anions' p bands. A functional without exact exchange spreads such holes too far, and so can a hybrid on the same symmetric structure. A real crystal would probably trap them, on single anions or in bonds between two, and not be a magnetic metal."]}, "run_times": {"this_property": ["Our DFT code, r²SCAN single point with density of states (15 atoms, 245 k-points, 1,521-point k-mesh for the density of states, spin-polarised): 49 s on 16 vCPUs (Intel Xeon)."]}}